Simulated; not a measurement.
{"material": "amorphous Ta₅₉La₄₁ oxide", "family": "amorphous high-κ oxides", "design": {"base": "Ta", "second": "La", "second_percent": 41, "third": null, "third_percent": 0, "fourth": null, "fourth_percent": 0, "nitrogen": 0}, "nominal_atomic_percent": {"La": 13.27, "O": 67.64, "Ta": 19.09}, "method": "One cell of this glass, which learned potentials quenched from the melt and DFT then relaxed. One cell's values scatter about the glass's. Springs kept the hot anions from pairing. So fast a quench leaves more disorder than a real glass has, and the composition may really crystallise or unmix. VASP then calculated the cells in r²SCAN+rVV10 at one k-point, without spin. A cell counts as relaxed if no force is over 0.15 eV/Å. A learned potential proposes how the ions follow a strain or a field, and directions in which it slides are pinned. That can leave one cell's modulus a fifth too high. The moduli are Voigt's averages, an upper bound. Neighbours are counted within 1.32 times the cation's usual distance to its three nearest anions, and their means are over the cations. The mean bond length averages each kind of bond's median. The formation energy is from the elements' crystals and molecules, whose runs had their own cutoff and k-meshes, with no correction. The electrons' responses are plain r²SCAN's. The spectrum is of independent electrons on a finer mesh, with the empty bands raised by HSE06's shift. Tauc's line is fitted where α is 30,000 to 200,000 per cm, and no gap is given where it ends well below the cells' lowest transitions. The index is at 633 nm, from ε∞ in a finite field, with that spectrum's dispersion.", "check_against_measurements": {"summary": "Against measurements on dense films and bulk glasses of oxides and oxynitrides, this method's mean error, and its root-mean-square error in a change, were: density 1% low and 5% (45 cases); Young's modulus 18% low and 21% (29 cases); index 1% high and 3% (34 cases); dielectric constant κ 3% low and 37% (76 cases); Tauc gap 13% low and 23% (31 cases, and 1 with no value). Over amorphous materials of all sorts, they were 1% high and 2% for 50 bond lengths, and 1% high and 13% for 53 coordination numbers. No formation energy or thermal conductivity was compared.", "properties": {"density": {"bar": "met", "least_change_taken_as_resolved": "12%"}, "Young's modulus": {"bar": "missed, with an error in a change of 21% (23% among films), against a bar of 11% and 64% for predicting no change", "least_change_taken_as_resolved": "26%"}, "refractive index": {"bar": "missed, with an error in a change of 4.1% among films, against a bar of 3.5% and 19% for predicting no change", "least_change_taken_as_resolved": "7%"}, "dielectric constant κ": {"bar": "missed, with an error in a change of 37% (45% among films), against a bar of 15% and 90% for predicting no change", "least_change_taken_as_resolved": "57%"}, "Tauc gap": {"bar": "missed, with an error in a change of 23%, against a bar of 9% and 39% for predicting no change", "least_change_taken_as_resolved": "26%"}, "mean bond length": {"bar": "missed, with an error in a change of 2.7% among films, against a bar of 2% and 22% for predicting no change", "least_change_taken_as_resolved": "4%"}, "mean coordination number": {"bar": "missed, with an error in a change of 13% (15% among films), against a bar of 10% and 69% for predicting no change", "least_change_taken_as_resolved": "17%"}}}, "known_limit": "In the comparison with measurements, five of nine films with much La or Zr had a calculated κ of 1.6 to 1.8 times the measured one, though two of LaLuO₃ had a third too little. So a rise in κ that comes from adding either may not be real.", "atoms_in_the_cell": {"La": 13, "O": 67, "Ta": 19}, "density_g_per_cm3": 7.574, "youngs_modulus_gpa": 100.899, "mean_coordination": 6.688, "mean_bond_length_angstrom": 2.221, "formation_energy_ev_per_atom": -3.373, "bulk_modulus_gpa": 93.961, "shear_modulus_gpa": 38.19, "failures": [], "structure_from_the_learned_potential": {"cubic_cell_side_angstrom": 11.372, "positions_angstrom": {"La": [[9.261, 1.0, 3.82], [4.785, 0.92, 8.455], [9.279, 1.31, 8.962], [4.807, 8.563, 0.142], [0.703, 10.75, 5.78], [0.187, 2.651, 0.407], [6.866, 6.467, 8.286], [9.341, 7.206, 5.39], [1.919, 2.869, 3.9], [2.409, 8.216, 3.409], [9.452, 9.044, 10.171], [3.205, 5.109, 9.422], [3.276, 8.346, 8.023]], "O": [[3.092, 7.07, 5.506], [7.217, 2.406, 3.999], [0.028, 1.542, 4.678], [6.023, 3.158, 1.388], [2.471, 1.13, 8.921], [10.831, 5.172, 0.451], [8.12, 10.562, 8.403], [10.896, 0.75, 1.933], [2.39, 0.746, 2.224], [4.297, 10.939, 10.55], [2.544, 3.641, 7.725], [8.154, 8.204, 3.608], [4.95, 3.302, 9.176], [11.358, 9.695, 0.414], [8.145, 5.266, 1.003], [7.841, 8.266, 6.915], [4.734, 9.941, 7.317], [2.967, 9.967, 5.061], [4.27, 2.803, 3.117], [4.453, 5.609, 3.135], [3.765, 0.982, 6.321], [4.792, 4.941, 0.062], [9.201, 1.666, 6.62], [8.914, 6.449, 9.59], [6.632, 1.548, 10.43], [10.086, 6.389, 3.035], [2.098, 9.465, 9.953], [7.615, 0.703, 2.114], [0.663, 9.95, 3.397], [7.265, 4.469, 10.011], [2.41, 4.241, 1.721], [5.294, 7.682, 9.429], [10.831, 3.386, 8.003], [1.646, 0.341, 11.297], [0.075, 1.379, 9.735], [9.519, 3.225, 10.563], [0.071, 3.693, 2.635], [4.624, 8.844, 2.875], [0.252, 7.405, 5.748], [4.704, 5.861, 7.323], [5.799, 6.995, 4.996], [1.831, 10.268, 7.64], [8.923, 0.092, 11.044], [9.148, 7.861, 0.805], [9.445, 3.366, 4.724], [1.456, 3.703, 10.142], [11.364, 7.644, 10.119], [7.76, 5.495, 3.645], [6.496, 7.44, 1.868], [9.185, 10.463, 5.544], [6.311, 9.691, 4.995], [5.84, 4.182, 5.414], [0.389, 4.337, 5.689], [6.426, 0.302, 6.579], [2.458, 9.439, 1.258], [1.855, 6.303, 7.739], [1.138, 7.086, 1.495], [1.352, 5.95, 3.793], [5.174, 0.44, 4.01], [6.881, 9.757, 0.015], [8.241, 5.287, 6.363], [10.815, 10.487, 8.834], [3.889, 2.354, 0.057], [2.867, 7.17, 10.682], [0.639, 1.435, 7.007], [5.289, 0.428, 1.405], [2.954, 4.525, 5.298]], "Ta": [[7.71, 4.205, 4.895], [1.309, 8.157, 11.247], [5.863, 1.679, 2.872], [1.457, 5.949, 5.954], [1.182, 11.018, 9.316], [1.264, 2.656, 8.539], [7.21, 0.153, 0.321], [10.686, 2.721, 6.194], [0.241, 5.559, 2.336], [4.248, 4.328, 1.855], [3.517, 0.642, 0.523], [5.919, 3.421, 10.738], [4.539, 10.861, 5.619], [9.183, 5.054, 10.832], [7.667, 10.213, 6.634], [6.157, 8.274, 3.735], [8.32, 6.886, 2.053], [4.513, 5.551, 5.488], [0.871, 10.815, 1.722]]}}, "structure_relaxed_by_dft": {"cubic_cell_side_angstrom": 11.146, "positions_angstrom": {"La": [[8.681, 0.669, 4.015], [4.344, 0.91, 8.23], [8.522, 2.156, 8.472], [5.111, 8.372, 0.273], [0.367, 10.034, 5.862], [10.868, 2.318, 0.261], [6.798, 6.178, 8.118], [9.335, 6.923, 5.353], [2.509, 2.081, 4.401], [2.528, 8.067, 3.51], [9.184, 8.803, 9.613], [2.643, 5.231, 9.546], [3.516, 8.388, 8.057]], "O": [[3.218, 6.989, 5.693], [6.815, 2.301, 3.812], [10.744, 1.14, 4.915], [5.831, 3.058, 1.175], [2.143, 1.341, 8.571], [11.007, 4.607, 0.97], [7.903, 10.821, 8.175], [10.439, 0.638, 2.002], [2.203, 0.678, 2.141], [3.73, 10.478, 10.018], [1.51, 4.525, 7.629], [7.997, 7.775, 3.487], [4.267, 3.272, 8.922], [10.974, 9.261, 0.602], [8.405, 4.824, 0.836], [7.936, 8.121, 7.253], [5.295, 9.966, 7.11], [3.122, 9.744, 5.087], [4.272, 2.935, 3.056], [4.646, 5.763, 3.351], [4.066, 1.037, 5.984], [4.642, 4.935, 0.051], [8.494, 2.393, 5.977], [8.871, 6.491, 9.314], [6.199, 1.466, 9.926], [10.025, 5.997, 3.096], [1.379, 9.087, 9.679], [7.402, 0.698, 1.924], [0.62, 9.664, 3.46], [6.901, 4.021, 9.36], [2.519, 4.602, 1.859], [5.533, 7.73, 9.308], [10.3, 3.167, 7.378], [1.268, 0.324, 10.978], [10.862, 1.346, 9.062], [9.696, 3.796, 9.873], [0.66, 3.484, 3.644], [4.729, 8.363, 2.74], [0.336, 7.646, 5.853], [4.455, 5.644, 7.635], [5.932, 6.65, 5.463], [2.08, 10.294, 7.501], [8.762, 1.023, 10.718], [9.225, 7.235, 0.644], [9.254, 3.386, 3.967], [1.279, 3.431, 9.958], [0.307, 6.544, 10.342], [7.393, 5.252, 3.603], [6.5, 6.861, 1.665], [9.047, 9.889, 5.548], [6.115, 9.075, 4.78], [5.71, 3.915, 5.652], [10.938, 5.009, 5.718], [6.777, 0.208, 5.512], [2.403, 9.388, 1.209], [1.85, 6.891, 7.871], [1.218, 6.908, 1.739], [1.479, 6.092, 4.112], [4.693, 0.365, 3.529], [7.282, 9.654, 10.891], [8.154, 5.084, 6.296], [10.632, 10.081, 8.184], [3.696, 2.053, 11.137], [3.048, 7.338, 10.665], [1.221, 2.369, 6.257], [5.18, 0.141, 1.006], [2.841, 4.429, 5.462]], "Ta": [[7.528, 3.882, 4.963], [1.324, 7.944, 0.122], [5.693, 1.611, 2.531], [1.456, 5.973, 6.206], [1.022, 10.843, 9.017], [0.89, 2.781, 8.181], [7.138, 0.318, 0.067], [10.502, 3.027, 5.415], [0.6, 5.176, 2.7], [4.325, 4.518, 1.97], [3.245, 0.353, 0.444], [5.466, 3.343, 10.31], [4.799, 10.558, 5.226], [9.778, 5.475, 10.678], [7.433, 9.906, 6.636], [6.093, 7.425, 3.688], [8.341, 6.301, 2.017], [4.436, 5.386, 5.794], [0.65, 10.533, 1.808]]}}, "run_times": ["melt and quench on the learned potential PET-MAD-S 1.6, 6 runs (98 to 99 atoms): 5,166 to 6,455 s each on 4 vCPUs (Intel Xeon).", "r²SCAN+rVV10 relaxation in VASP, 6 runs (98 to 99 atoms): 537 to 20,572 s each on 16 vCPUs (AMD EPYC, Intel Xeon).", "r²SCAN response to a field in VASP, 4 runs (99 atoms): 1,926 to 4,136 s each on 16 vCPUs (AMD EPYC).", "r²SCAN+rVV10 force constants in VASP, 4 runs (99 atoms): 919 to 2,140 s each on 16 vCPUs (AMD EPYC, Intel Xeon).", "r²SCAN+rVV10 elastic constants in VASP, 6 runs (98 to 99 atoms): 1,177 to 3,956 s each on 16 vCPUs (AMD EPYC, Intel Xeon).", "HSE06 levels in VASP, 4 runs (99 atoms): 327 to 465 s each on 16 vCPUs (AMD EPYC).", "r²SCAN optical spectrum in VASP, 4 runs (99 atoms): 550 to 1,857 s each on 16 vCPUs (AMD EPYC, Intel Xeon)."]}